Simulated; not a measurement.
{"formula": "LaCrAl5", "space_group": "P4/mmm", "property": "optical response and colour of a metal", "method": {"name": "r²SCAN", "program": "dft", "known_error": "In our tests on 21 metals, its reflectance near 633 nm missed the measured one by 4 percentage points in the median, but by 19 to 28 in copper, TiN and AuAl₂, and in an earlier test by 38 in VN."}, "notes": ["The spectrum is that of independent particles, without local fields or spin–orbit coupling. The free electrons' damping isn't calculated, but taken as 0.1 eV. The transitions between bands are smeared by 0.1 eV, and their lifetimes, which would smooth peaks and dips, are left out.", "A reflectance is a flat surface's at normal incidence, and the colour is that of its mirror reflection in daylight. They and ε are means over polarisations. The film is free-standing and has that mean ε, and the sunlight is AM1.5G. The sphere is far smaller than the wavelength, and a value for a range is a mean over photon energy.", "These are the figures of the magnetic order that is given, and can change much with that order. The plasma energy and colour can be far off if the moments are false. r²SCAN misplaces the f levels of La, so the transitions from or to them are unreliable.", "The lowest plasmon is taken as the first energy at which ε₁ rises through zero with an ε₂ under 2, or under 5 if that zero is sharp. The strongest peak of energy loss can lie far higher. Over 8 eV ε₁ often grazes zero, so the plasmon can be many eV wide, and another zero could have counted. Its energy hasn't been tested against measurement.", "The remaining notes are on the crystal's structure and ground state.", "r²SCAN puts the magnetic metals Cr, Fe and Co too low in energy beside many of their compounds, so one that has been made can seem unstable, most of all where that element is among its competing phases.", "r²SCAN can give a metal moments that are too large, or that the real one lacks, and can choose the wrong order."], "values": {"unscreened_plasma_energy_of_free_electrons_eV": 3.24, "least_unscreened_plasma_energy_over_polarisations_eV": 1.83, "polarisation_of_plasmon_and_onset": "across c", "lowest_plasmon_eV": 14.4, "interband_onset_eV": null, "reflectance_percent": {"450 nm": 60, "550 nm": 64, "633 nm": 62, "650 nm": 62}, "permittivity_at_633_nm": {"ε1": -4.4, "ε2": 29}, "interband_ε2": {"0.5 eV": 24, "0.75 eV": 26, "1 eV": 38, "1.25 eV": 48, "1.5 eV": 40, "2 eV": 28, "3 eV": 13, "5 eV": 7.8}, "plasmonic_quality_−ε1/ε2_at_633_nm": 0.15, "colour_CIELAB": {"L*": 83, "a*": -2, "b*": 3, "C*": 3}, "sunlight_absorbed_by_an_opaque_piece_percent": 38, "daylight_through_a_10_nm_film_percent": 17, "width_of_hyperbolic_range_eV": 0.14, "absorption_of_a_small_sphere_in_water_um2_per_um3": {"400 to 700 nm": 14, "700 to 1350 nm": 3.6}, "mean_interband_ε2_from_800_to_2500_nm": 36}, "structure": {"cell": {"a": 4.456, "c": 7.126}, "sites": [["La", "1a", 0, 0, 0], ["Cr", "1b", 0, 0, 0.5], ["Al", "1c", 0.5, 0.5, 0], ["Al", "4i", 0, 0.5, 0.3092]], "relaxed_in": "r²SCAN", "starting_structure": "a guess, made by putting other elements into a known structure and scaling its cell"}, "ground_state": {"method": "r²SCAN", "program": "dft", "energy_above_hull_meV_per_atom": 193, "magnetic_order": "antiferromagnetic"}, "notes_on_the_results": {"notes": ["The free electrons' plasma energy is 3.24 eV (3.7 across c and 1.8 along c). The plasmon is given for light polarised across c, where the crystal conducts best. That polarisation's ε₁ first rises through zero at 0.80 eV, but with an ε₂ of 30 that is too damped to count as a plasmon. The lowest zero that is sharp, or has little loss, is the plasmon at 14.40 eV.", "Up to 8 eV, the mean ε₂ of the transitions between bands has local peaks of 48 at 1.2 eV and 9.3 at 5.3 eV. For light polarised across c, the ε₂ of the transitions between bands is already over 1 at 0.3 eV, the lowest energy that is looked at, so no onset is given. A clear window, in which it stays under 1 just above the plasmon, is looked for only where the plasmon lies under 5 eV.", "At 633 nm, depending on the polarisation, it reflects 59% across c and 69% along c, a contrast of 9 points by the unrounded values.", "The absorption of a small sphere of it in water has no strong, clear peak between 0.5 and 5 eV, but rises to 60 μm² per μm³ by 5 eV. The sphere's plasmon needs ε₁ near −3.5 and a small ε₂.", "From 0.36 eV to 0.50 eV the crystal is hyperbolic: ε₁ is negative for one polarisation and positive for another, and in both larger in size than ε₂. The loss matters least at 0.43 eV, where ε is −59 + 35i across c and 41 + 34i along c. Its lower end is set by the positive ε₁, and just beyond it ε is 31 + 33i along c. Its upper end is set by the negative ε₁, and just beyond it ε is −26 + 29i across c."]}, "run_times": {"this_property": ["r²SCAN single point with independent-particle optics (14 atoms, 324 k-points, 162-point k-mesh for the optics, 157 bands, k·p interpolation between the k-points, spin-polarised): 65 s on 16 vCPUs (AMD EPYC)."]}}